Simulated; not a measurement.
{"formula": "Tl2Pu2HfSe6", "space_group": "C2/m", "property": "Bader charges", "method": {"name": "r²SCAN+rVV10, with Bader's analysis of the density", "program": "our DFT code", "known_error": "In our tests on over 100 crystals, our DFT code's and VASP's mean charges of an element differed by 0.01 e in the median, and by about 0.3 e at most, in perchlorates, where our DFT code's match a calculation with all the electrons."}, "notes": ["A Bader charge is not an oxidation state: in a salt it's usually smaller, and in an alloy it also counts how the atoms share the space.", "Our own script averages the atoms' charges, and gives any maximum of the density on a bond between two like atoms of a non-metal or metalloid to those atoms.", "The values leave out spin–orbit coupling.", "The remaining notes are on the crystal's structure and ground state.", "A partly filled 5f shell has several states in r²SCAN, and a calculation can end in one that is up to 0.1 eV per atom above the lowest, with another gap and another ranking of the magnetic orders.", "r²SCAN puts the filled 5f levels of plutonium too high and the empty ones too low, so the real gap may be much wider than r²SCAN's.", "r²SCAN+rVV10 can choose the wrong magnetic order, or give one to a crystal that really has none."], "caution": "The crystal's structure or ground state is in some doubt; see the notes after the results.", "values": {"mean_charges_e": {"Tl": 0.59, "Pu": 1.71, "Hf": 2.1, "Se": -1.12}, "mean_basin_volumes_Å3": {"Tl": 31.9, "Pu": 21.5, "Hf": 13.6, "Se": 34.4}}, "structure": {"cell": {"a": 7.175, "b": 12.236, "c": 7.987, "beta": 107.83}, "sites": [["Tl", "4g", 0, 0.1714, 0], ["Pu", "4h", 0, 0.3328, 0.5], ["Hf", "2c", 0, 0, 0.5], ["Se", "4i", 0.2378, 0, 0.2956], ["Se", "8j", 0.2265, 0.1544, 0.7037]], "relaxed_in": "r²SCAN+rVV10", "starting_structure": "a calculated one from the Alexandria database"}, "ground_state": {"method": "r²SCAN+rVV10", "program": "our DFT code", "energy_above_hull_meV_per_atom": 28, "magnetic_order": "ferromagnetic", "kind_of_order_is_decided_in_this_method": false}, "notes_on_the_results": {"notes": ["The basins leave out 2% of the cell, where the density is under 0.001 electrons per bohr³.", "The remaining notes are on the crystal's structure and ground state.", "The ground state's moments on plutonium are the spins alone, without the orbital moments that spin–orbit coupling brings. The real moments on plutonium, and their order, may be quite different, or they may vanish.", "The magnetic order is undecided, since the lowest states are too close to rank with confidence."]}, "run_times": {"this_property": ["Our DFT code, r²SCAN+rVV10 single point with Bader charges (11 atoms, 192 k-points, spin-polarised): 2.5 min on 16 vCPUs (Intel Xeon)."]}}